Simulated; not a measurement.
{"formula": "V5Fe", "space_group": "Cmmm", "property": "orbital make-up of the electronic states", "method": {"name": "r²SCAN, with Löwdin's projections of the states", "program": "our DFT code", "known_error": "In our tests on 61 crystals, our DFT code and VASP agreed within 0.05 eV on a centre and 1 point on a share nine times in ten, but another choice of orbitals often changes a share by 10 to 60% of itself, and typically moves a centre by 0.1 eV, or by 0.3 for an early metal's d and 0.7 for a metal's p."}, "notes": ["Our DFT code projects the states on free atoms' orbitals, made orthogonal by Löwdin's method, and our own script averages over energy, so counts and shares are approximate.", "A shell's centre is the mean energy of the middle 80% of its filled states, over all its element's atoms, and its marks are the means around their 10% and 90% points. Its count includes its share of the bonds, so a formally empty shell has one too.", "Energies are from the Fermi level, and states are counted down to −12 eV, or −17 for V 3d. A shell may have gaps between its marks, so its centre is a mean and needn't be a level. Weight in a distant band can pull a mark far out, and the centre too.", "Densities of states are of both spins, and are converged to about 5%, except beside narrow peaks and in dips. Those at the Fermi level are averaged over about 0.1 eV, so beside a steep edge they take in its tail.", "The rest of the states lies in shells that aren't named, such as most elements' outer s, or in no orbital, as between the atoms. Most metals' empty p shells aren't projected on, so their neighbours' counts and shares take in part of that weight.", "The remaining notes are on the crystal's structure and ground state.", "r²SCAN puts the magnetic metals Cr, Fe and Co too low in energy beside many of their compounds, so one that has been made can seem unstable, most of all where that element is among its competing phases.", "r²SCAN can give a metal moments that are too large, or that the real one lacks, and can choose the wrong order."], "values": {"filled_shells": {"V 3d": {"electrons_per_atom": 4.0, "centre_eV": -1.54, "lower_mark_eV": -3.3, "upper_mark_eV": -0.3}, "Fe 3d": {"electrons_per_atom": 6.9, "centre_eV": -2.17, "lower_mark_eV": -3.3, "upper_mark_eV": -0.8}}, "states_at_the_fermi_level_per_eV_per_atom": 0.9, "mean_states_per_eV_per_atom_in_ranges_from_the_fermi_level": {"−1.5 to 0 eV": 1.51, "−0.3 to 0 eV": 1.18, "0 to 0.3 eV": 0.69, "0 to 1.5 eV": 0.93}, "shares_at_the_fermi_level_percent": {"V 3d": 78, "Fe 3d": 8, "the rest": 15}, "states_at_the_fermi_level_per_eV_per_atom_of_its_element": {"V 3d": 0.84, "Fe 3d": 0.43}}, "structure": {"cell": {"a": 4.159, "b": 8.862, "c": 4.116}, "sites": [["V", "2a", 0, 0, 0], ["V", "4i", 0, 0.3356, 0], ["V", "4j", 0, 0.1622, 0.5], ["Fe", "2c", 0.5, 0, 0.5]], "relaxed_in": "r²SCAN", "starting_structure": "a calculated one from the Open Quantum Materials Database"}, "ground_state": {"method": "r²SCAN", "program": "our DFT code", "energy_above_hull_meV_per_atom": 9, "magnetic_order": "ferrimagnetic"}, "notes_on_the_results": {"notes": ["Within 1.5 eV of the Fermi level the density of states, per eV and atom and averaged over about 0.1 eV, is highest (1.83) at −0.45 eV. It stays above half of that from −1.93 to −0.03 eV, which reaches beyond those 1.5 eV. Within 1.5 eV of the Fermi level it is lowest (0.53) at +0.35 eV."]}, "run_times": {"this_property": ["Our DFT code, r²SCAN single point with density of states (6 atoms, 900 k-points, 4,624-point k-mesh for the density of states, spin-polarised): 56 s on 16 vCPUs (AMD EPYC)."]}}